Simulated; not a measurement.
{"formula": "CuAt", "space_group": "I4/m", "property": "spin–orbit splittings at the band edges", "method": {"name": "r²SCAN with spin–orbit coupling", "program": "dft", "known_error": "In our tests on 11 semiconductors with no atom heavier than tellurium, r²SCAN's split-off energies were typically 5% under the measured ones (in Carrier and Wei, arXiv:cond-mat/0403409), while its gaps are usually too narrow, and its spin splittings have had only one test against measurement (Sakano et al., arXiv:1205.3005)."}, "notes": ["The bands, and so the gap, were made self-consistent with spin–orbit coupling, with no atom moved.", "The crystal has an inversion, which with time reversal keeps every level twofold, so no band's spins are split.", "Coordinates of k are in the reciprocal axes of the conventional cell.", "The remaining notes are on the crystal's structure and ground state.", "Nearly all the compounds of At from which the hull is built are copies of like elements' compounds, so a missing competing phase is likelier than usual.", "Spin–orbit coupling, left out unless a result names it, is strong in At. In our r²SCAN tests it raised four astatides' formation energies by 0.2 eV per At atom, lowered KAtF₄'s by as much, and narrowed the astatides' gaps by up to 0.9 eV.", "The ground state's two gaps alone don't show whether spin–orbit coupling has inverted the bands.", "With spin–orbit coupling a gap in r²SCAN+rVV10 is usually too narrow, unless the bands are inverted, so it needn't be nearer the real one than the gap without."], "caution": "Some of these results are doubtful; see the notes after them.", "structure": {"cell": {"a": 10.978, "c": 4.129}, "sites": [["Cu", "8h", 0.0651, 0.4096, 0], ["At", "8h", 0.249, 0.5736, 0]], "relaxed_in": "r²SCAN+rVV10", "starting_structure": "a guess, made by putting other elements into another crystal's structure, with its cell estimated from like compounds, by learned potentials and a fit to DFT's volumes"}, "values": {"r²SCAN_gap_without_the_coupling_eV": 0.57, "r²SCAN_gap_with_the_coupling_eV": 0.35, "valence_top_at": "Γ", "conduction_bottom_at": "Γ", "valence_spin_splitting_meV": 0, "valence_spin_splitting_coefficient_α_eV_Å": 0, "conduction_spin_splitting_meV": 0, "conduction_spin_splitting_coefficient_α_eV_Å": 0}, "ground_state": {"method": "r²SCAN+rVV10", "program": "dft", "energy_above_hull_meV_per_atom": 4, "magnetic_order": "none"}, "notes_on_the_results": {"notes": ["In so narrow a gap the coupling may have inverted the bands, which this calculation doesn't check.", "Without the coupling, the valence edge at the zone-boundary point k = (1, 0, 0) has three levels within 162 meV. With it, the second pair of levels there lies 103 meV lower than the first, and the third 186 meV lower. The closest fit to one threefold level has a split-off energy of 91 meV. That doesn't count as a value, since the fit misses one of the levels by 21 meV.", "Without the coupling, the conduction edge isn't a threefold level that lies clear of the other bands, so it gets no split-off energy.", "The remaining notes are on the crystal's structure and ground state.", "At its size, the gap in r²SCAN+rVV10 is typically 20 to 40% too narrow, by our tests, and can be under half the real one."]}, "run_times": {"this_property": ["r²SCAN single point, 2 runs (8 atoms): 13 s (48 k-points) and 30 s (160 k-points) on 4 vCPUs (Intel Xeon).", "r²SCAN single point with band energies, 2 runs (8 atoms, 80 k-points): 21 s (bands at 7 k-points) and 57 s (bands at 101 k-points) on 4 vCPUs (Intel Xeon).", "r²SCAN+SOC single point with band energies (8 atoms, 81 k-points, with a search for the band edges over many further k-points): 3.7 min on 16 vCPUs (Intel Xeon).", "Together these used 67 vCPU-minutes."]}}